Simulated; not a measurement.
{"formula": "K8AuI4Br3", "space_group": "R-3m", "property": "electric field gradients and quadrupole couplings", "method": {"name": "r²SCAN+rVV10", "program": "dft", "known_error": "These runs use's own PAW data, which differ from the ground state's."}, "notes": ["The gradients are for atoms at rest. Vzz is the tensor's principal value of largest size. A coupling is the size of eQVzz/h, for the isotope's tabulated quadrupole moment Q (Stone, IAEA, INDC(NDS)-0833, 2021). A site's number counts its element's sites in the structure's order.", "Spin–orbit coupling is left out, which can move the gradients at and beside Au and I. In our tests it moved some heavy elements' by next to nothing, and Bi's in Bi₂Se₃ by over half.", "The remaining notes are on the crystal's structure and ground state.", "In our tests on compounds of Rh, Ir, Pd, Pt or Au with oxygen or a halogen, the gap in r²SCAN+rVV10 was typically 30 to 50% narrower than HSE06's, which may itself be too wide.", "With spin–orbit coupling a gap in r²SCAN+rVV10 is usually too narrow, so it needn't be nearer the real one than the gap without."], "structure": {"cell": {"a": 9.595, "c": 23.442}, "sites": [["K", "6c", 0, 0, 0.2561], ["K", "18h", 0.1656, 0.8344, 0.589], ["Au", "3a", 0, 0, 0], ["I", "3b", 0, 0, 0.5], ["I", "9d", 0.5, 0, 0.5], ["Br", "9e", 0.5, 0, 0]], "relaxed_in": "r²SCAN+rVV10", "starting_structure": "a calculated one from the Alexandria database"}, "values": {"sites": {"K1": {"Vzz_1e21_V_per_m2": 0.072, "asymmetry": 0.0, "isotope": "39K", "quadrupole_coupling_size_MHz": 0.105, "highest_NQR_line_MHz": 0.052}, "K2": {"Vzz_1e21_V_per_m2": 0.182, "asymmetry": 0.38, "isotope": "39K", "quadrupole_coupling_size_MHz": 0.266, "highest_NQR_line_MHz": 0.136}, "Au": {"Vzz_1e21_V_per_m2": -2.36, "asymmetry": 0.0, "Vzz_axis": "along c", "isotope": "197Au", "quadrupole_coupling_size_MHz": 31.2, "highest_NQR_line_MHz": 15.6}, "I1": {"Vzz_1e21_V_per_m2": 3.17, "asymmetry": 0.0, "isotope": "127I", "quadrupole_coupling_size_MHz": 52.7, "highest_NQR_line_MHz": 15.8}, "I2": {"Vzz_1e21_V_per_m2": 3.37, "asymmetry": 0.03, "isotope": "127I", "quadrupole_coupling_size_MHz": 56.1, "highest_NQR_line_MHz": 16.8}, "Br": {"Vzz_1e21_V_per_m2": -1.84, "asymmetry": 0.0, "isotope": "79Br", "quadrupole_coupling_size_MHz": 13.7, "highest_NQR_line_MHz": 6.85}}}, "ground_state": {"method": "r²SCAN+rVV10", "program": "dft", "energy_above_hull_meV_per_atom": 24, "magnetic_order": "none"}, "notes_on_the_results": {"notes": ["By Löwdin's projections in the DFT code, Au's d orbitals hold 9.97 electrons, and dxy + dx²−y² − (dxz + dyz)/2 − dz² is 0.00, with z along the axis of Vzz. These counts move charge from anions to cations, so they compare only between sites with like neighbours, and to about 0.03 electron. A positive imbalance makes Vzz more positive, but uneven p orbitals, which aren't counted, often outweigh it.", "The gradient at Au is less sure than the known error says. Those of linear gold(I) were 11 to 38% too small, and those of square-planar gold(III) up to 1.9 mm/s off, most of all where the measured one is near zero."]}, "run_times": {"this_property": ["r²SCAN+rVV10 single point with electric field gradients (16 atoms, 4×4×4 k-mesh): 71 s on 4 vCPUs (Intel Xeon).", "r²SCAN+rVV10 single point (16 atoms, 4×4×4 k-mesh): 50 s on 4 vCPUs (Intel Xeon).", "Together these used 8.1 vCPU-minutes."]}}